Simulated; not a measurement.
{"formula": "CaSnSiO5", "space_group": "C2/c", "property": "the elastic constants, and the bulk, shear and Young's moduli", "method": {"name": "small strains, starting from the crystal as relaxed in RPBE", "program": "our DFT code", "run_in": "RPBE", "as_run": ["Our DFT code strained the relaxed crystal, in RPBE."], "by_quantity": ["bulk modulus: RPBE, Hill's mean"], "in_general": "The cell is strained slightly along each independent direction, its atoms are relaxed, and the elastic constants are read from the stresses, in the ground state's own method and magnetic order. The moduli are Hill's means for a dense polycrystal at 0 K. They say how a perfect crystal gives at first, and nothing of when it yields or breaks. Our DFT code, VASP or ABINIT gives the forces and stresses, and our own scripts fit the constants to them. Outside our DFT code they also relax the atoms, and they correct VASP's stress for its cutoff."}, "notes": ["Our DFT code strained the relaxed crystal, in RPBE."], "structure": {"cell": {"a": 6.907, "b": 9.039, "c": 7.35, "beta": 113.95}, "sites": [["Ca", "4e", 0, 0.3358, 0.25], ["Sn", "4a", 0, 0, 0], ["Si", "4e", 0, 0.6799, 0.25], ["O", "4e", 0, 0.0871, 0.25], ["O", "8f", 0.1046, 0.2153, 0.6262], ["O", "8f", 0.1756, 0.436, 0.9069]], "relaxed_in": "RPBE", "starting_structure": "a measured one from the Crystallography Open Database"}, "values": {"bulk_modulus_in_GPa": 100, "shear_modulus_in_GPa": 54, "Young's_modulus_in_GPa": 136}, "notes_on_the_results": {"notes": ["Elastic constants in GPa (atoms relaxed under strains of about 1%, x along a and y in the plane of a and b): C₁₁ = 131, C₁₂ = 61.1, C₁₃ = 50.5, C₂₂ = 271, C₂₃ = 74.8, C₃₃ = 180, C₄₄ = 41.0, C₅₅ = 72.1, C₆₆ = 46.3, C₁₅ = 26.2, C₂₅ = 2.4, C₃₅ = −12.1, C₄₆ = 13.1.", "A polycrystal, by Hill's mean: bulk modulus 99.9 GPa, shear modulus 53.6 GPa, Young's modulus 136 GPa, Poisson's ratio 0.27."]}, "run_times": {"this_calculation": ["Our DFT code, RPBE relaxation in a fixed cell for the elastic constants, 9 runs (16 atoms, 100 k-points): from 6 s to 38 s (both of those: 5 steps) on 16 vCPUs, summing to 2.1 min."]}}